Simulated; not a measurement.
{"formula": "Sc7HfZr4", "space_group": "P2/m", "property": "electric field gradients and quadrupole couplings", "method": {"name": "r²SCAN", "program": "dft", "known_error": "In our tests on 74 crystals, none a known magnet or with a U, 83 quadrupole couplings lay typically 10% from the measured ones, but small ones can be far off, and in four salts with nearly degenerate d orbitals Fe's Mössbauer splittings were mostly 1.6 to 3 times too large."}, "notes": ["The gradients are for atoms at rest. Vzz is the tensor's principal value of largest size. A coupling is the size of eQVzz/h, for the isotope's tabulated quadrupole moment Q (Stone, IAEA, INDC(NDS)-0833, 2021). A site's number counts its element's sites in the structure's order.", "Spin–orbit coupling is left out, which can move the gradients at and beside Hf. In our tests it moved some heavy elements' by next to nothing, and Bi's in Bi₂Se₃ by over half.", "The gradients are those of the magnetic state, whose order, uneven filling of the orbitals or slight distortion can give a site a gradient or an asymmetry that the structure's symmetry forbids. Where it makes a site's atoms differ, the largest is given. An NQR line leaves out the hyperfine field of that order, which would split it."], "caution": "Some of these results are doubtful; see the notes after them.", "values": {"sites": {"Sc1": {"Vzz_1e21_V_per_m2": -1.84, "asymmetry": 0.77, "Vzz_axis": "towards a neighbouring Hf", "isotope": "45Sc", "quadrupole_coupling_size_MHz": 9.78, "highest_NQR_line_MHz": 1.96}, "Sc2": {"Vzz_1e21_V_per_m2": -2.86, "asymmetry": 0.67, "Vzz_axis": "towards a neighbouring Zr", "isotope": "45Sc", "quadrupole_coupling_size_MHz": 15.2, "highest_NQR_line_MHz": 3.1}, "Sc3": {"Vzz_1e21_V_per_m2": -2.63, "asymmetry": 0.31, "Vzz_axis": "along a (towards a neighbouring Zr)", "isotope": "45Sc", "quadrupole_coupling_size_MHz": 14.0, "highest_NQR_line_MHz": 2.97}, "Sc4": {"Vzz_1e21_V_per_m2": 0.95, "asymmetry": 0.93, "Vzz_axis": "along b", "isotope": "45Sc", "quadrupole_coupling_size_MHz": 5.04, "highest_NQR_line_MHz": 0.979}, "Hf": {"Vzz_1e21_V_per_m2": -6.87, "asymmetry": 0.9, "isotope": "177Hf", "quadrupole_coupling_size_MHz": 560, "highest_NQR_line_MHz": 110}, "Zr1": {"Vzz_1e21_V_per_m2": -4.12, "asymmetry": 0.77, "isotope": "91Zr", "quadrupole_coupling_size_MHz": 17.5, "highest_NQR_line_MHz": 4.81}, "Zr2": {"Vzz_1e21_V_per_m2": -4.74, "asymmetry": 0.56, "isotope": "91Zr", "quadrupole_coupling_size_MHz": 20.2, "highest_NQR_line_MHz": 5.74}}}, "structure": {"cell": {"a": 6.384, "b": 5.026, "c": 9.338, "beta": 109.84}, "sites": [["Sc", "1a", 0, 0, 0], ["Sc", "2m", 0.0856, 0, 0.6686], ["Sc", "2n", 0.1714, 0.5, 0.8442], ["Sc", "2n", 0.2607, 0.5, 0.4958], ["Hf", "1d", 0.5, 0, 0], ["Zr", "2m", 0.4167, 0, 0.3288], ["Zr", "2n", 0.3407, 0.5, 0.1699]], "relaxed_in": "r²SCAN", "starting_structure": "a calculated one from the Alexandria database"}, "ground_state": {"method": "r²SCAN", "program": "dft", "energy_above_hull_meV_per_atom": 50, "magnetic_order": "antiferromagnetic", "kind_of_order_is_decided_in_this_method": false}, "notes_on_the_results": {"notes": ["At Hf, Zr1 and Zr2, a coarser mesh of k-points may change the gradient by up to a quarter, or by 0.04 × 10²¹ V/m² where it is small.", "Where the asymmetry is near 1, Vzz's sign and axis say little.", "The remaining notes are on the crystal's structure and ground state.", "The crystal's relaxation moved far from the starting structure.", "The crystal's relaxation began in space group P-1 with 12 atoms in the primitive cell, and ended within 0.03 Å of the higher symmetry of space group P2/m.", "The magnetic order is undecided, since the lowest states are too close to rank with confidence. DFT often gives a metal weak moments that the real one lacks, so this one's may not be real."]}, "run_times": {"this_property": ["r²SCAN single point with electric field gradients, 2 runs (24 atoms, spin-polarised): 4.4 min (160 k-points) and 20 min (320 k-points) on 16 vCPUs (AMD EPYC)."]}}